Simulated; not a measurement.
{"material": "amorphous Sb₃₆Ge₂₈S₁₉Te₁₇", "family": "selector and phase-change alloys", "design": {"base": "Sb", "second": "Te", "second_percent": 17, "third": "Ge", "third_percent": 28, "fourth": "S", "fourth_percent": 19}, "nominal_atomic_percent": {"Ge": 28.0, "S": 19.0, "Sb": 36.0, "Te": 17.0}, "method": "One cell of this glass, which learned potentials quenched from the melt and DFT then relaxed. One cell's values scatter about the glass's. The melts were cooled under a load, which was chosen to bring six trial glasses near their measured densities. So fast a quench leaves more disorder than a real glass has, and the composition may really crystallise or unmix. VASP then calculated the cells in r²SCAN+rVV10 at one k-point, without spin. A cell counts as relaxed if no force is over 0.15 eV/Å. A learned potential proposes how the ions follow a strain or a field, and directions in which it slides are pinned. That can leave one cell's modulus a fifth too high. The moduli are Voigt's averages, an upper bound. Neighbours are counted within 0.4 Å of the sum of their covalent radii but not across four-membered rings, and their means are over the atoms. The mean bond length averages each kind of bond's median. The formation energy is from the elements' crystals and molecules, whose runs had their own cutoff and k-meshes, with no correction. The electrons' responses are plain r²SCAN's. The spectrum is of independent electrons on a finer mesh, with the empty bands raised by HSE06's shift. Tauc's line is fitted where α is 100,000 to 400,000 per cm. The index is at 1550 nm, from that spectrum alone. The index leaves out the defects' absorption, below the Tauc gap or under 0.25 eV in r²SCAN. A nearly gapless cell's index can be a fifth from the others'.", "check_against_measurements": {"summary": "Against measurements on chalcogenide films and glasses, this method's mean error, and its root-mean-square error in a change, were: density 3% low and 4% (32 cases, and 1 with no value); Young's modulus 14% low and 20% (32 cases); index 7% high and 11% (18 cases); dielectric constant κ 4% high and 24% (8 cases, and 2 with no value); Tauc gap 22% low and 29% (27 cases). Over amorphous materials of all sorts, they were 1% high and 2% for 50 bond lengths, and 1% high and 13% for 53 coordination numbers. Between like materials the Tauc gap did no better than predicting no change. There were too few cases to judge dielectric constant κ. No formation energy or thermal conductivity was compared.", "properties": {"density": {"bar": "met", "least_change_taken_as_resolved": "10%"}, "Young's modulus": {"bar": "missed, with an error in a change of 20%, against a bar of 13% and 44% for predicting no change", "least_change_taken_as_resolved": "22%"}, "refractive index": {"bar": "missed, with an error in a change of 11%, against a bar of 3.5% and 22% for predicting no change", "least_change_taken_as_resolved": "13%"}, "mean bond length": {"bar": "missed, with an error in a change of 2.7% among films, against a bar of 2% and 22% for predicting no change", "least_change_taken_as_resolved": "4%"}, "mean coordination number": {"bar": "missed, with an error in a change of 13% (15% among films), against a bar of 10% and 69% for predicting no change", "least_change_taken_as_resolved": "17%"}}, "failed": {"Tauc gap, between like materials": "an error in a change of 29%, against a bar of 9% and 24% for predicting no change"}}, "atoms_in_the_cell": {"Ge": 28, "S": 19, "Sb": 36, "Te": 17}, "density_g_per_cm3": 5.251, "youngs_modulus_gpa": 28.724, "mean_coordination": 3.04, "mean_bond_length_angstrom": 2.658, "formation_energy_ev_per_atom": 0.013, "bulk_modulus_gpa": 26.29, "shear_modulus_gpa": 10.898, "failures": [], "structure_from_the_learned_potential": {"cubic_cell_side_angstrom": 14.191, "positions_angstrom": {"Ge": [[4.145, 5.657, 2.438], [13.24, 13.184, 0.079], [11.882, 11.16, 10.049], [11.174, 7.686, 13.042], [3.983, 10.054, 11.003], [7.232, 4.584, 4.249], [4.102, 2.288, 4.685], [5.685, 0.048, 14.155], [11.224, 9.979, 13.837], [12.801, 7.719, 11.22], [4.123, 10.285, 6.81], [7.496, 6.498, 5.772], [10.557, 11.633, 12.142], [0.494, 12.068, 8.251], [4.886, 10.964, 2.539], [10.662, 4.778, 10.447], [2.642, 13.333, 11.649], [9.325, 12.45, 1.604], [6.185, 8.729, 2.94], [0.14, 6.683, 5.782], [9.26, 13.983, 4.818], [1.036, 0.266, 13.42], [4.562, 1.778, 1.424], [2.587, 4.124, 3.754], [12.492, 3.319, 3.597], [8.221, 3.01, 12.036], [7.505, 9.371, 12.8], [3.288, 7.312, 0.724]], "S": [[5.597, 3.763, 5.672], [11.436, 13.557, 12.94], [10.039, 10.184, 1.52], [2.757, 8.791, 5.917], [5.861, 9.111, 7.614], [7.968, 1.687, 10.096], [8.54, 12.111, 3.771], [5.16, 0.795, 3.408], [10.47, 3.208, 12.13], [0.421, 6.889, 3.547], [4.603, 0.54, 12.147], [12.331, 5.958, 6.392], [4.926, 3.798, 12.894], [12.933, 5.414, 11.025], [4.926, 7.08, 3.998], [6.999, 7.7, 1.097], [14.032, 11.674, 10.465], [8.958, 3.246, 4.886], [3.424, 11.454, 12.734]], "Sb": [[1.954, 3.007, 10.61], [12.272, 0.865, 10.111], [9.086, 10.385, 6.423], [8.965, 7.185, 11.725], [0.748, 8.798, 7.362], [5.942, 0.188, 9.985], [0.21, 4.733, 9.007], [0.298, 0.29, 4.022], [9.23, 8.555, 8.873], [6.945, 11.75, 0.184], [2.222, 12.101, 1.649], [8.045, 12.678, 11.848], [8.627, 1.664, 3.026], [4.61, 2.43, 8.707], [5.357, 7.705, 13.247], [11.039, 2.298, 1.613], [1.858, 1.182, 1.616], [12.248, 5.833, 0.432], [7.29, 2.674, 7.605], [13.023, 2.081, 5.956], [12.766, 10.826, 3.096], [12.399, 7.605, 2.727], [1.343, 6.236, 13.483], [6.207, 4.057, 1.734], [5.162, 6.806, 7.068], [11.031, 5.527, 4.219], [12.054, 8.754, 8.887], [3.429, 5.296, 11.705], [7.04, 5.211, 13.242], [11.759, 13.593, 5.886], [9.127, 5.903, 7.787], [1.16, 8.438, 11.595], [0.549, 3.783, 2.074], [2.043, 6.99, 9.243], [12.137, 13.702, 2.531], [1.133, 11.753, 4.291]], "Te": [[3.38, 0.865, 6.73], [6.791, 10.514, 10.446], [8.099, 1.102, 13.847], [0.408, 0.625, 8.549], [2.658, 9.325, 2.352], [9.698, 4.986, 1.337], [10.571, 12.938, 8.582], [7.339, 0.002, 6.642], [13.986, 2.378, 12.425], [4.901, 11.946, 5.028], [11.18, 2.897, 8.452], [8.519, 8.406, 4.351], [6.672, 5.67, 9.277], [13.789, 10.616, 0.046], [11.806, 10.14, 5.77], [2.01, 4.882, 6.21], [3.247, 11.797, 8.857]]}}, "structure_relaxed_by_dft": {"cubic_cell_side_angstrom": 14.273, "positions_angstrom": {"Ge": [[4.087, 5.702, 2.542], [13.399, 13.243, 14.217], [11.969, 11.163, 10.15], [11.24, 7.695, 13.17], [3.933, 10.19, 11.007], [7.181, 4.616, 4.334], [4.119, 2.338, 4.765], [5.759, 0.041, 14.219], [11.303, 10.012, 13.96], [12.84, 7.763, 11.305], [4.12, 10.4, 6.773], [7.511, 6.529, 5.891], [10.666, 11.634, 12.24], [0.452, 12.142, 8.308], [4.775, 11.138, 2.409], [10.659, 4.816, 10.446], [2.675, 13.49, 11.67], [9.401, 12.432, 1.646], [6.154, 8.863, 3.104], [0.162, 6.738, 5.838], [9.532, 14.104, 4.809], [1.121, 0.351, 13.519], [4.558, 1.814, 1.41], [2.58, 4.139, 3.845], [12.563, 3.308, 3.625], [8.159, 2.973, 11.759], [7.62, 9.42, 12.854], [3.333, 7.343, 0.752]], "S": [[5.595, 3.76, 5.796], [11.573, 13.613, 12.889], [10.14, 10.174, 1.586], [2.725, 8.899, 5.92], [5.899, 9.248, 7.557], [8.105, 1.329, 9.979], [8.742, 12.188, 3.86], [5.147, 0.874, 3.427], [10.45, 3.188, 12.069], [0.461, 7.015, 3.626], [4.713, 0.562, 12.17], [12.403, 6.024, 6.371], [4.899, 3.793, 13.032], [12.958, 5.451, 11.032], [4.899, 7.112, 4.1], [7.152, 7.703, 1.368], [14.123, 11.72, 10.526], [8.974, 3.286, 4.81], [3.325, 11.555, 12.74]], "Sb": [[1.919, 3.017, 10.627], [12.127, 0.914, 10.116], [9.203, 10.353, 6.424], [9.011, 7.18, 11.857], [0.712, 8.889, 7.407], [5.962, 14.234, 10.022], [0.173, 4.787, 9.04], [0.024, 0.222, 4.132], [9.288, 8.623, 8.892], [7.01, 11.731, 0.19], [2.269, 12.319, 1.719], [8.157, 12.699, 11.93], [8.675, 1.631, 3.021], [4.746, 2.315, 8.769], [5.657, 7.63, 13.662], [11.076, 2.339, 1.599], [1.82, 1.231, 1.711], [12.325, 5.79, 0.447], [7.454, 2.51, 7.688], [13.145, 2.332, 6.146], [12.885, 10.908, 3.13], [12.521, 7.614, 2.713], [1.417, 6.237, 13.511], [6.129, 4.095, 1.822], [5.151, 6.922, 7.152], [11.129, 5.562, 4.213], [12.122, 8.784, 8.955], [3.473, 5.263, 11.734], [7.103, 5.054, 13.443], [12.042, 13.913, 6.033], [9.134, 5.941, 7.926], [1.13, 8.454, 11.629], [0.536, 3.832, 2.146], [2.006, 7.052, 9.247], [12.188, 13.743, 2.303], [1.172, 11.856, 4.338]], "Te": [[3.349, 0.88, 6.766], [6.758, 10.517, 10.573], [8.153, 1.124, 13.75], [0.271, 0.632, 8.627], [2.643, 9.441, 2.269], [9.726, 5.028, 1.342], [10.582, 12.961, 8.783], [7.473, 14.225, 6.523], [14.131, 2.469, 12.507], [4.86, 12.054, 4.963], [11.122, 2.937, 8.314], [8.624, 8.391, 4.446], [6.659, 5.731, 9.385], [13.858, 10.652, 14.19], [12.001, 10.43, 5.824], [2.096, 4.984, 6.296], [3.231, 11.922, 8.861]]}}, "run_times": ["melt and quench on a learned NEP in LAMMPS, and an anneal on PET-MAD-S 1.6, 6 runs (100 atoms): 713 to 1,530 s each on 4 vCPUs (AMD EPYC, Intel Xeon).", "r²SCAN+rVV10 relaxation in VASP, 6 runs (100 atoms): 462 to 1,730 s each on 16 vCPUs (AMD EPYC, Intel Xeon).", "r²SCAN response to a field in VASP, with no result, 2 runs: 66 to 89 s each on 16 vCPUs (AMD EPYC, Intel Xeon).", "r²SCAN+rVV10 elastic constants in VASP, 6 runs (100 atoms): 919 to 1,527 s each on 16 vCPUs (AMD EPYC).", "HSE06 levels in VASP, 4 runs (100 atoms): 151 to 239 s each on 16 vCPUs (AMD EPYC, Intel Xeon).", "r²SCAN optical spectrum in VASP, 4 runs (100 atoms): 462 to 838 s each on 16 vCPUs (AMD EPYC, Intel Xeon).", "r²SCAN response to a field in VASP, 2 runs (100 atoms): 2,048 to 3,545 s each on 16 vCPUs (AMD EPYC, Intel Xeon).", "r²SCAN+rVV10 force constants in VASP, 2 runs (100 atoms): 489 to 502 s each on 16 vCPUs (AMD EPYC, Intel Xeon)."]}